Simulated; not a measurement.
{"material": "Ag₃In on AlGaN₂(10-10)", "family": "contacts to nitride semiconductors", "design": {"semiconductor": "AlGaN2", "face": "(10-10)", "contact": "Ag3In"}, "name": "Ag₃In on AlGaN₂(10-10)", "semiconductor": "AlGaN2", "semiconductor_face": "(10-10)", "contact": "Ag3In", "contact_structure": "relaxed from COD 1510013", "contact_space_group": "Pm-3m", "spin": "none, so any magnetic order is left out", "terminating_element": null, "segregated_element": null, "method": "Periodic cells of alternating semiconductor and contact, each with two interfaces and its own orientation of the contact, which takes the strain. The learned potential PET-MAD chose each cell's endings and arrangement. Our DFT code then relaxed all but the semiconductor's middle in r²SCAN (PAW, 480 eV). A barrier joins r²SCAN's Fermi level to the bulk's HSE06 band edges through the electrostatic potential in that middle, with spin–orbit coupling in the valence edge. It is the named face's, and the interface energy is the mean of that face's and the opposite one's. The interface energy is against the bulk semiconductor and the strained contact, whose strain energy is the learned potential's, at the chemical potentials given, which are in the middle of any range that is left free, and against the pure element for any added atoms. That with no reservoir has each cell at the potentials that favour it least, of those that the two crystals allow with the difference between the two mixed elements held as given. A relaxation has settled once its forces are under 0.12 eV/Å and the next step promises under 0.03 eV, or once they are under 0.35 eV/Å and two steps have gained under 0.03 eV.", "check_against_measurements": {"summary": "This method failed its comparison with measurements on such contacts. Against published electron barriers of 13 contacts on GaN and AlN, it was 1.16 eV off (root mean square), though studies of n-type and p-type layers differ by more than that among themselves. Within one study, the difference between two contacts was 1.00 eV off, which is worse than the 0.42 eV of predicting none. AlGaN₂, BN, most compounds and interface energies are unchecked. That comparison came before the search was made to favour stoichiometric faces, and a rerun of most of its cases was still worse than predicting none. The calculated gaps of GaN and AlN are 3.15 and 5.61 eV, against a measured 3.43 (Liu et al., MRS Proceedings) and 6.02 (Physical Review B 82, 075208, 2010). So these values are this method's, and aren't known to be a real contact's.", "properties": {}}, "notes": ["this face is nonpolar, but the ordered crystal's two sides differ, so the barrier is one side's, and is rough, as the potential's slope in the semiconductor's middle is followed in a straight line to the face", "every interface is clean and at 0 K; the search lets the outer 3 to 4 Å of each crystal mix, which for a reactive metal can take up most or all of the contact, as that may be only 11 Å thick", "the search is short and can miss the lowest arrangement, and the barriers have no image lowering or band bending", "the k-mesh is shifted to leave out the zone's centre, so states at a band's very edge aren't sampled; a negative barrier means that the Fermi level lies in the band, and its size is rough", "VASP supplied the band edges' small steps from the k-mesh to the true extrema, and the spin–orbit shift", "the two mixed elements' chemical potentials differ as the energies of formation of AlN and GaN do, or as nearly as the contact allows", "in choosing the cells, any more or less N than a stoichiometric face has was priced at whichever end of the semiconductor's range of chemical potentials favours it least", "AlGaN₂ is an ordered crystal, which stands for the alloy with equal parts"], "electron_barrier_eV": 2.07, "hole_barrier_eV": 2.11, "hse06_band_gap_eV": 4.18, "interface_energy_J_per_m2": 1.59, "interface_energy_with_no_reservoir_J_per_m2": 1.59, "values_are": "means over the cells", "cells_without_a_result": 0, "barrier_standard_error_eV": 0.19, "barrier_standard_error_is": "from the 0.27 eV by which such a contact's cells usually scatter", "chemical_potentials_against_the_elements_eV": {"Al": -2.6, "Ga": -0.65, "N": -0.65, "Ag": -0.03, "In": -0.08}, "cells": [{"contact_face": "(111)", "contact_strains_percent": [6.3, -0.6], "area_angstrom2": 32.1, "formula": "Ag18Al18Ga18In6N36", "electron_barrier_eV": 2.09, "hole_barrier_eV": 2.09, "interface_energy_J_per_m2": 1.59, "rough_electron_barrier_at_the_opposite_face_eV": 1.77, "k_mesh": [6, 6, 1], "largest_force_eV_per_angstrom": 0.092, "relaxation_settled": true, "thickest_mixed_layer_angstrom": 0.0, "contact_atoms": 24, "contact_atoms_over_3.6_angstrom_from_the_semiconductors": 16, "structure_from_the_learned_potential": {"lattice_angstrom": [[3.145, 5.098, 0.0], [-3.145, 5.098, 0.0], [1.586, -1.553, 38.955]], "species": ["In", "Ag", "Ag", "Ag", "Ag", "Ag", "Ag", "In", "N", "N", "Al", "Al", "Ga", "Ga", "N", "N", "N", "N", "Al", "Al", "N", "N", "Ga", "Ga", "Al", "N", "Al", "N", "Ga", "N", "Ga", "N", "Al", "N", "Al", "N", "Ga", "N", "Ga", "N", "Al", "N", "Al", "N", "Ga", "N", "Ga", "N", "Al", "N", "Al", "N", "Ga", "N", "Ga", "N", "Al", "N", "Al", "N", "Ga", "N", "Ga", "N", "Al", "Al", "N", "N", "N", "N", "Ga", "Ga", "Al", "Al", "N", "N", "N", "N", "Ga", "Ga", "In", "Ag", "Ag", "Ag", "Ag", "Ag", "Ag", "In", "Ag", "Ag", "Ag", "In", "Ag", "Ag", "Ag", "In"], "cartesian_positions_angstrom": [[-0.004, 9.881, -15.987], [-0.008, 4.777, -16.002], [1.558, 7.386, -15.925], [-1.571, 7.386, -15.926], [1.505, 5.54, -13.681], [-1.513, 5.54, -13.679], [-0.001, 8.074, -13.579], [0.002, 2.891, -13.505], [-0.001, 3.222, -11.333], [-0.001, 8.314, -11.323], [-0.001, 5.083, -11.271], [-0.0, 10.147, -11.265], [-1.565, 7.652, -10.471], [1.563, 7.652, -10.471], [-1.576, 5.695, -10.438], [1.574, 5.695, -10.439], [1.569, 3.207, -8.638], [-1.57, 3.206, -8.638], [-1.573, 5.095, -8.593], [1.574, 5.095, -8.593], [-0.0, 5.681, -7.72], [-0.0, 0.581, -7.718], [-0.0, 7.648, -7.722], [-0.0, 2.548, -7.718], [0.001, 5.106, -5.892], [-0.0, 3.212, -5.907], [0.001, 0.007, -5.891], [-0.0, 8.308, -5.908], [-1.573, 2.55, -4.994], [1.573, 5.681, -4.994], [1.573, 2.55, -4.994], [-1.573, 5.681, -4.994], [1.573, 5.109, -3.178], [1.573, 3.217, -3.178], [-1.573, 5.109, -3.178], [-1.573, 3.217, -3.178], [0.0, 2.55, -2.27], [0.0, 0.584, -2.27], [0.0, 7.647, -2.27], [0.0, 5.681, -2.27], [0.0, 0.012, -0.454], [0.0, 8.314, -0.454], [0.0, 5.109, -0.454], [0.0, 3.217, -0.454], [1.573, 2.55, 0.454], [-1.573, 5.681, 0.454], [-1.573, 2.55, 0.454], [1.573, 5.681, 0.454], [-1.573, 5.109, 2.27], [-1.573, 3.217, 2.27], [1.573, 5.109, 2.27], [1.573, 3.217, 2.27], [0.0, 7.647, 3.178], [0.0, 5.681, 3.178], [0.0, 2.55, 3.178], [0.0, 0.584, 3.178], [0.0, 5.109, 4.994], [0.0, 3.217, 4.994], [0.0, 0.012, 4.994], [0.0, 8.314, 4.994], [-1.572, 2.552, 5.897], [1.572, 5.686, 5.899], [1.573, 2.551, 5.897], [-1.573, 5.686, 5.901], [1.573, 5.113, 7.706], [-1.572, 5.117, 7.71], [1.573, 3.218, 7.727], [-1.572, 3.221, 7.726], [-0.004, 0.589, 8.61], [0.005, 5.686, 8.61], [0.002, 7.644, 8.614], [-0.0, 2.546, 8.614], [0.01, 10.223, 10.432], [-0.008, 5.126, 10.432], [0.001, 8.334, 10.464], [0.001, 3.236, 10.464], [-1.573, 5.718, 11.242], [1.573, 5.721, 11.261], [-1.571, 7.608, 11.319], [1.574, 7.655, 11.34], [1.574, 5.325, 13.427], [-1.574, 5.334, 13.496], [0.028, 2.854, 13.676], [-0.032, 7.952, 13.678], [-0.012, 0.95, 15.853], [0.017, 6.048, 15.853], [1.571, 3.536, 15.996], [-1.569, 3.57, 15.962], [0.004, 9.393, 18.304], [1.575, 6.818, 18.241], [0.003, 4.296, 18.307], [-1.567, 6.808, 18.247], [0.006, 2.48, 20.61], [-1.57, 5.054, 20.674], [0.005, 7.578, 20.612], [1.58, 5.054, 20.661]]}, "structure_relaxed_in_r2scan": {"lattice_angstrom": [[3.145, 5.098, 0.0], [-3.145, 5.098, 0.0], [1.58, -1.519, 38.858]], "species": ["In", "Ag", "Ag", "Ag", "Ag", "Ag", "Ag", "In", "N", "N", "Al", "Al", "Ga", "Ga", "N", "N", "N", "N", "Al", "Al", "N", "N", "Ga", "Ga", "Al", "N", "Al", "N", "Ga", "N", "Ga", "N", "Al", "N", "Al", "N", "Ga", "N", "Ga", "N", "Al", "N", "Al", "N", "Ga", "N", "Ga", "N", "Al", "N", "Al", "N", "Ga", "N", "Ga", "N", "Al", "N", "Al", "N", "Ga", "N", "Ga", "N", "Al", "Al", "N", "N", "N", "N", "Ga", "Ga", "Al", "Al", "N", "N", "N", "N", "Ga", "Ga", "In", "Ag", "Ag", "Ag", "Ag", "Ag", "Ag", "In", "Ag", "Ag", "Ag", "In", "Ag", "Ag", "Ag", "In"], "cartesian_positions_angstrom": [[-0.003, 9.854, -15.991], [-0.003, 4.726, -16.032], [1.551, 7.37, -15.92], [-1.557, 7.37, -15.92], [1.494, 5.465, -13.706], [-1.499, 5.465, -13.705], [-0.002, 8.021, -13.567], [-0.002, 2.799, -13.499], [-0.001, 3.244, -11.333], [-0.001, 8.346, -11.31], [-0.001, 5.107, -11.291], [-0.001, 10.175, -11.272], [-1.566, 7.674, -10.471], [1.564, 7.674, -10.471], [-1.574, 5.713, -10.431], [1.573, 5.713, -10.431], [1.569, 3.218, -8.629], [-1.57, 3.219, -8.629], [-1.573, 5.108, -8.602], [1.572, 5.108, -8.602], [-0.0, 5.69, -7.715], [-0.0, 0.59, -7.714], [-0.0, 7.655, -7.724], [-0.0, 2.555, -7.72], [-0.0, 5.107, -5.894], [-0.0, 3.214, -5.904], [-0.0, 0.009, -5.894], [-0.0, 8.311, -5.906], [-1.573, 2.55, -4.994], [1.573, 5.681, -4.994], [1.573, 2.55, -4.994], [-1.573, 5.681, -4.994], [1.573, 5.109, -3.178], [1.573, 3.217, -3.178], [-1.573, 5.109, -3.178], [-1.573, 3.217, -3.178], [0.0, 2.55, -2.27], [0.0, 0.584, -2.27], [0.0, 7.647, -2.27], [0.0, 5.681, -2.27], [0.0, 0.012, -0.454], [0.0, 8.314, -0.454], [0.0, 5.109, -0.454], [0.0, 3.217, -0.454], [1.573, 2.55, 0.454], [-1.573, 5.681, 0.454], [-1.573, 2.55, 0.454], [1.573, 5.681, 0.454], [-1.573, 5.109, 2.27], [-1.573, 3.217, 2.27], [1.573, 5.109, 2.27], [1.573, 3.217, 2.27], [0.0, 7.647, 3.178], [0.0, 5.681, 3.178], [0.0, 2.55, 3.178], [0.0, 0.584, 3.178], [0.0, 5.109, 4.994], [0.0, 3.217, 4.994], [0.0, 0.012, 4.994], [0.0, 8.314, 4.994], [-1.573, 2.552, 5.904], [1.573, 5.687, 5.894], [1.573, 2.55, 5.904], [-1.573, 5.686, 5.897], [1.573, 5.113, 7.708], [-1.572, 5.117, 7.713], [1.573, 3.217, 7.729], [-1.572, 3.22, 7.729], [-0.004, 0.593, 8.602], [0.005, 5.691, 8.602], [0.001, 7.645, 8.63], [-0.001, 2.547, 8.63], [0.004, 10.229, 10.43], [-0.004, 5.131, 10.43], [-0.003, 8.34, 10.466], [0.004, 3.242, 10.466], [-1.572, 5.722, 11.219], [1.573, 5.738, 11.251], [-1.572, 7.612, 11.35], [1.573, 7.676, 11.374], [1.574, 5.344, 13.425], [-1.572, 5.32, 13.485], [0.042, 2.856, 13.68], [-0.04, 7.954, 13.68], [-0.002, 0.934, 15.839], [0.005, 6.031, 15.838], [1.574, 3.539, 16.006], [-1.571, 3.559, 15.953], [0.008, 9.409, 18.279], [1.575, 6.801, 18.183], [-0.003, 4.312, 18.279], [-1.57, 6.807, 18.198], [-0.005, 2.475, 20.52], [-1.569, 5.071, 20.628], [0.012, 7.572, 20.52], [1.576, 5.052, 20.611]]}}, {"contact_face": "(111)", "contact_strains_percent": [6.3, -0.6], "area_angstrom2": 32.1, "formula": "Ag18Al18Ga18In6N36", "electron_barrier_eV": 2.05, "hole_barrier_eV": 2.13, "interface_energy_J_per_m2": 1.59, "rough_electron_barrier_at_the_opposite_face_eV": 1.79, "k_mesh": [6, 6, 1], "largest_force_eV_per_angstrom": 0.09, "relaxation_settled": true, "thickest_mixed_layer_angstrom": 0.0, "contact_atoms": 24, "contact_atoms_over_3.6_angstrom_from_the_semiconductors": 16, "structure_from_the_learned_potential": {"lattice_angstrom": [[3.145, 5.098, 0.0], [-3.145, 5.098, 0.0], [-1.582, 1.419, 38.958]], "species": ["Ag", "In", "Ag", "Ag", "Ag", "Ag", "Ag", "In", "N", "N", "Al", "Al", "Ga", "Ga", "N", "N", "N", "N", "Al", "Al", "N", "N", "Ga", "Ga", "Al", "N", "Al", "N", "Ga", "N", "Ga", "N", "Al", "N", "Al", "N", "Ga", "N", "Ga", "N", "Al", "N", "Al", "N", "Ga", "N", "Ga", "N", "Al", "N", "Al", "N", "Ga", "N", "Ga", "N", "Al", "N", "Al", "N", "Ga", "N", "Ga", "N", "Al", "Al", "N", "N", "N", "N", "Ga", "Ga", "Al", "Al", "N", "N", "N", "N", "Ga", "Ga", "In", "Ag", "Ag", "Ag", "Ag", "Ag", "Ag", "In", "Ag", "Ag", "Ag", "In", "Ag", "Ag", "Ag", "In"], "cartesian_positions_angstrom": [[-0.002, 1.073, -16.024], [0.001, 6.204, -15.984], [1.562, 3.593, -15.912], [-1.558, 3.593, -15.907], [-1.612, 5.444, -13.687], [1.605, 5.444, -13.687], [-0.004, 7.931, -13.564], [0.001, 2.824, -13.502], [-0.001, 3.223, -11.34], [-0.0, 8.313, -11.326], [-0.0, 5.083, -11.272], [-0.001, 10.148, -11.265], [1.563, 7.652, -10.471], [-1.565, 7.653, -10.471], [1.573, 5.695, -10.438], [-1.574, 5.695, -10.438], [1.568, 3.207, -8.638], [-1.569, 3.207, -8.638], [1.573, 5.095, -8.593], [-1.572, 5.095, -8.593], [-0.0, 0.581, -7.718], [-0.0, 5.681, -7.719], [-0.0, 7.648, -7.722], [-0.0, 2.548, -7.718], [0.001, 5.106, -5.892], [-0.0, 3.212, -5.907], [0.001, 0.007, -5.891], [-0.0, 8.308, -5.909], [-1.573, 2.55, -4.994], [1.573, 5.681, -4.994], [1.573, 2.55, -4.994], [-1.573, 5.681, -4.994], [1.573, 5.109, -3.178], [1.573, 3.217, -3.178], [-1.573, 5.109, -3.178], [-1.573, 3.217, -3.178], [0.0, 2.55, -2.27], [0.0, 0.584, -2.27], [0.0, 7.647, -2.27], [0.0, 5.681, -2.27], [0.0, 0.012, -0.454], [0.0, 8.314, -0.454], [0.0, 5.109, -0.454], [0.0, 3.217, -0.454], [1.573, 2.55, 0.454], [-1.573, 5.681, 0.454], [-1.573, 2.55, 0.454], [1.573, 5.681, 0.454], [-1.573, 5.109, 2.27], [-1.573, 3.217, 2.27], [1.573, 5.109, 2.27], [1.573, 3.217, 2.27], [0.0, 7.647, 3.178], [0.0, 5.681, 3.178], [0.0, 2.55, 3.178], [0.0, 0.584, 3.178], [0.0, 5.109, 4.994], [0.0, 3.217, 4.994], [0.0, 0.012, 4.994], [0.0, 8.314, 4.994], [-1.572, 2.552, 5.897], [1.572, 5.686, 5.899], [1.573, 2.551, 5.897], [-1.573, 5.686, 5.901], [1.573, 5.113, 7.706], [-1.572, 5.116, 7.71], [1.573, 3.217, 7.726], [-1.572, 3.22, 7.727], [0.004, 5.685, 8.609], [-0.004, 0.588, 8.609], [0.002, 7.642, 8.614], [-0.0, 2.545, 8.614], [-0.007, 5.124, 10.432], [0.008, 10.222, 10.432], [0.0, 8.333, 10.464], [0.002, 3.235, 10.465], [-1.573, 5.718, 11.239], [1.572, 5.718, 11.256], [-1.571, 7.605, 11.313], [1.574, 7.655, 11.346], [1.573, 5.383, 13.43], [-1.575, 5.455, 13.508], [0.055, 8.032, 13.675], [-0.063, 2.936, 13.678], [-0.008, 4.811, 15.878], [0.006, 9.908, 15.878], [1.569, 7.284, 15.982], [-1.574, 7.296, 15.96], [-0.0, 1.448, 18.31], [-0.007, 6.545, 18.313], [1.568, 4.024, 18.243], [-1.574, 4.022, 18.259], [-0.008, 8.356, 20.618], [-0.005, 3.258, 20.619], [-1.58, 5.783, 20.676], [1.57, 5.776, 20.669]]}, "structure_relaxed_in_r2scan": {"lattice_angstrom": [[3.145, 5.098, 0.0], [-3.145, 5.098, 0.0], [-1.577, 1.422, 38.86]], "species": ["Ag", "In", "Ag", "Ag", "Ag", "Ag", "Ag", "In", "N", "N", "Al", "Al", "Ga", "Ga", "N", "N", "N", "N", "Al", "Al", "N", "N", "Ga", "Ga", "Al", "N", "Al", "N", "Ga", "N", "Ga", "N", "Al", "N", "Al", "N", "Ga", "N", "Ga", "N", "Al", "N", "Al", "N", "Ga", "N", "Ga", "N", "Al", "N", "Al", "N", "Ga", "N", "Ga", "N", "Al", "N", "Al", "N", "Ga", "N", "Ga", "N", "Al", "Al", "N", "N", "N", "N", "Ga", "Ga", "Al", "Al", "N", "N", "N", "N", "Ga", "Ga", "In", "Ag", "Ag", "Ag", "Ag", "Ag", "Ag", "In", "Ag", "Ag", "Ag", "In", "Ag", "Ag", "Ag", "In"], "cartesian_positions_angstrom": [[-0.0, 1.08, -16.047], [-0.0, 6.185, -15.98], [1.573, 3.573, -15.894], [-1.574, 3.573, -15.894], [-1.624, 5.46, -13.694], [1.623, 5.461, -13.694], [-0.0, 7.926, -13.559], [-0.0, 2.86, -13.508], [-0.0, 3.24, -11.336], [-0.0, 8.319, -11.311], [-0.0, 5.101, -11.288], [-0.0, 10.153, -11.282], [1.567, 7.66, -10.47], [-1.568, 7.66, -10.47], [1.576, 5.7, -10.432], [-1.576, 5.7, -10.432], [1.568, 3.211, -8.63], [-1.569, 3.211, -8.63], [1.573, 5.1, -8.602], [-1.573, 5.1, -8.602], [-0.0, 0.584, -7.714], [-0.0, 5.683, -7.716], [-0.0, 7.649, -7.724], [-0.0, 2.549, -7.719], [-0.0, 5.106, -5.895], [-0.0, 3.212, -5.904], [-0.0, 0.007, -5.894], [-0.0, 8.308, -5.907], [-1.573, 2.55, -4.994], [1.573, 5.681, -4.994], [1.573, 2.55, -4.994], [-1.573, 5.681, -4.994], [1.573, 5.109, -3.178], [1.573, 3.217, -3.178], [-1.573, 5.109, -3.178], [-1.573, 3.217, -3.178], [0.0, 2.55, -2.27], [0.0, 0.584, -2.27], [0.0, 7.647, -2.27], [0.0, 5.681, -2.27], [0.0, 0.012, -0.454], [0.0, 8.314, -0.454], [0.0, 5.109, -0.454], [0.0, 3.217, -0.454], [1.573, 2.55, 0.454], [-1.573, 5.681, 0.454], [-1.573, 2.55, 0.454], [1.573, 5.681, 0.454], [-1.573, 5.109, 2.27], [-1.573, 3.217, 2.27], [1.573, 5.109, 2.27], [1.573, 3.217, 2.27], [0.0, 7.647, 3.178], [0.0, 5.681, 3.178], [0.0, 2.55, 3.178], [0.0, 0.584, 3.178], [0.0, 5.109, 4.994], [0.0, 3.217, 4.994], [0.0, 0.012, 4.994], [0.0, 8.314, 4.994], [-1.573, 2.553, 5.904], [1.573, 5.688, 5.894], [1.573, 2.552, 5.903], [-1.573, 5.688, 5.896], [1.573, 5.119, 7.708], [-1.573, 5.122, 7.712], [1.572, 3.222, 7.728], [-1.573, 3.226, 7.729], [0.004, 5.698, 8.601], [-0.004, 0.6, 8.601], [0.001, 7.652, 8.629], [-0.001, 2.554, 8.629], [-0.006, 5.143, 10.43], [0.005, 10.24, 10.43], [-0.001, 8.351, 10.465], [0.0, 3.254, 10.465], [-1.573, 5.746, 11.218], [1.572, 5.742, 11.249], [-1.573, 7.632, 11.342], [1.572, 7.68, 11.375], [1.571, 5.286, 13.418], [-1.574, 5.391, 13.49], [0.064, 7.946, 13.694], [-0.068, 2.849, 13.695], [-0.022, 4.803, 15.862], [0.017, 9.901, 15.862], [1.57, 7.249, 16.009], [-1.575, 7.281, 15.964], [0.01, 1.431, 18.302], [-0.016, 6.528, 18.302], [1.569, 4.036, 18.186], [-1.576, 4.011, 18.207], [-0.016, 8.369, 20.539], [0.008, 3.271, 20.54], [-1.577, 5.76, 20.638], [1.569, 5.774, 20.62]]}}], "run_times": ["structure search with the learned potential PET-MAD, 2 runs (96 atoms): 367 to 417 s each on 16 vCPUs (AMD EPYC).", "r²SCAN relaxation in our DFT code, 2 runs (96 atoms): 298 to 401 s each on 16 vCPUs (AMD EPYC, Intel Xeon).", "r²SCAN single point in our DFT code (96 atoms): 576 s on 16 vCPUs (Intel Xeon).", "r²SCAN single point in our DFT code (96 atoms): 271 s on 16 vCPUs (Intel Xeon)."]}